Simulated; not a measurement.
{"formula": "SnS", "space_group": "Pnma", "property": "one free layer's structure and bands, and the energy to peel it off the crystal", "method": {"name": "r²SCAN+rVV10, with HSE06 for the gap that is marked so", "program": "dft", "known_error": "In our tests its exfoliation energies lay within the wide scatter of measurements for three crystals and 35% under the one measurement for a fourth, the gaps of 11 monolayers were on average a fifth narrower than tunnelling spectra give on a substrate (which itself narrows them), and the ionisation energies of three dichalcogenides were within 0.15 eV of the usual values on a substrate, so that with the narrow gaps their affinities came out 0.4 to 0.6 eV too large, while wide-gap BN's ionisation energy was 1.5 eV too small. Those tests were all without HSE06."}, "notes": ["Energies are for each Å² that the layer has in the crystal.", "X lies along the layer's a, and Y along its b.", "The layer's other figures leave out spin–orbit coupling.", "The layer was relaxed with about 14 Å of vacuum between its images, keeping its symmetry, and wasn't tested for distortions or unstable vibrations. Its cell is converged to about 0.3% by its stress, with any steps made between relaxations in fixed cells.", "The space group and the ground state are the bulk crystal's, as are the sizes of the errors in the later notes, though their warnings about the method hold for the layer too.", "The remaining notes are on the crystal's structure and ground state.", "A crystal with this formula and space group has been made, but this one began from another, predicted structure, and needn't have the same arrangement of atoms."], "caution": "Some of these results are doubtful; see the notes after them.", "structure": {"free_layer": {"layer_group_in_its_standard_setting": "pm2_1n", "cell": {"a": 3.718, "b": 5.779, "gamma": 90.0}, "columns": ["element", "x", "y", "height_Å"], "atoms": [["Sn", 0.0, 0.0188, -1.14], ["Sn", 0.5, 0.5189, 1.14], ["S", 0.0, 0.4812, -0.631], ["S", 0.5, 0.9811, 0.631]], "relaxed_in": "r²SCAN+rVV10"}, "bulk_crystal": {"cell": {"a": 8.415, "b": 3.935, "c": 5.91}, "sites": [["Sn", "4c", 0.119, 0.25, 0.1781], ["S", "4c", 0.1735, 0.25, 0.618]], "relaxed_in": "r²SCAN+rVV10", "starting_structure": "a calculated one from the Alexandria database"}}, "values": {"exfoliation_energy_meV_per_Å2": 28.7, "exfoliation_energy_meV_per_atom": 167, "layer_band_gap_eV": 2.03, "layer_gap_is_direct": false, "layer_least_direct_gap_eV": 2.28, "layer_valence_top_at": "a point 0.3 of the way from Γ to X", "layer_conduction_bottom_at": "a point 0.7 of the way from Γ to X", "layer_band_gap_hse06_eV": 2.47, "layer_band_gap_with_spin_orbit_eV": 2.0, "layer_ionisation_energy_eV": 5.29, "layer_electron_affinity_eV": 3.26, "layer_magnetic_order": "none", "layer_thickness_between_outermost_nuclei_Å": 2.28, "layer_strain_when_freed_percent": {"least": -5.5, "greatest": -2.2}, "layer_spacing_in_the_crystal_Å": 4.21, "shortest_contact_between_layers_Å": 3.37}, "ground_state": {"method": "r²SCAN+rVV10", "program": "dft", "energy_above_hull_meV_per_atom": 11, "magnetic_order": "none"}, "notes_on_the_results": {"notes": ["Where the edges lie is less sure than the gap, since other valleys may come close.", "In HSE06, by the DFT code, at the same positions and without spin–orbit coupling, the layer's gap is 2.47 eV, indirect by 0.26 eV. The crystal's gap in HSE06 is 0.67 eV.", "In the DFT code's r²SCAN+rVV10, the layer's gap is 2.00 eV with spin–orbit coupling and 2.03 eV without.", "The shortest contact between the crystal's layers is Sn–S, which may be partly a chemical bond, unlike those in the van der Waals crystals of our tests.", "The remaining notes are on the crystal's structure and ground state.", "The crystal lies 11 meV per atom above another structure of this formula, a measured one (COD 8104281) in space group Pnma too but with its atoms arranged differently.", "In r²SCAN+rVV10, a gap as narrow as this crystal's is often half the real one, or less."]}, "run_times": {"this_property": ["r²SCAN+rVV10 single point, 5 runs: from 8 s (4 atoms, 24 k-points, cell with vacuum) to 16 s (8 atoms, 240 k-points) on 4 vCPUs (AMD EPYC), summing to 56 s.", "r²SCAN+rVV10 single point (8 atoms, 240 k-points): 11 s on 16 vCPUs (AMD EPYC).", "r²SCAN+rVV10 relaxation in a fixed cell, 7 runs (4 atoms, 48 k-points, cell with vacuum): from 16 s (4 steps) to 24 s (6 steps) on 4 vCPUs (AMD EPYC), summing to 2.1 min.", "r²SCAN+rVV10 single point with band energies, 6 runs (4 atoms, 24 k-points): from 13 s (bands at 22 k-points, cell with vacuum) to 20 s (bands at 58 k-points) on 4 vCPUs (AMD EPYC), summing to 1.8 min.", "HSE06 single point with band energies, 2 runs: 19 s (8 atoms, 108 k-points, bands at 4 k-points) and 20 s (4 atoms, 24 k-points, bands at 7 k-points) on 16 vCPUs (AMD EPYC).", "r²SCAN+rVV10+SOC single point with band energies (4 atoms, 18 k-points, bands at 15 k-points): 15 s on 16 vCPUs (AMD EPYC).", "Together these used 37 vCPU-minutes."]}}